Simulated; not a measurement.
{"molecule": "Ge(O)Me", "what": "The cross section and rate for the ionisation of methyloxogermanium by electrons, with its polarisability, in the gas", "formula": "CH3GeO", "ligands": {"Me": "methyl"}, "about": "Each species is calculated as one molecule in vacuum, in its lowest form found. Molecules are chosen to fill series, and some have never been made.", "series": ["The ions of M(O)Me, in the gas", "The ions of Ge(O)X, in the gas", "The ions of Ge(O)Meₙ, in the gas"], "method": {"structure": "The lowest form found of the neutral, a doublet, from starts that the learned potential OrbMol-v2 proposed. It was relaxed in ωB97X-D3(BJ), in PySCF.", "cross_section": "The binary-encounter-Bethe (BEB) model of Kim and Rudd (Phys. Rev. A 50, 3954), a formula with no fitted constant, on the binding and kinetic energies of Hartree–Fock orbitals from PySCF 2.15.1. Those are in def2-TZVP. The level with the largest share (94%) of the orbital that ωB97X-D3(BJ)'s ion lacks is moved to ωB97M-V's vertical ionisation energy, as is any that lies above that, and the others keep Hartree–Fock's energies, which are often too deep. The rates depend strongly on those levels, so they're rougher than the peak. It's the total over all the ions that a collision gives, but leaves out excitation followed by autoionisation. Orbitals of like energies are listed together. Atoms beyond Ne have that basis uncontracted, and SBKJC core potentials, after Huo and Kim (Chem. Phys. Lett. 319, 576). Ionisation from those cores is left out.", "on_G₀W₀'s_levels": "The same sum, on ωB97X-D3(BJ)'s orbitals in that basis, with their binding energies from PySCF's G₀W₀ (density-fitted, by analytic continuation), and with no level moved. Each estimates a band of the photoelectron spectrum, without spin–orbit coupling, though beyond about 20 eV a real band often breaks up into satellites. Levels that DFT puts deeper than 40 eV only keep DFT's energies, and are marked so. A level's make-up is Löwdin's, in the free atoms' orbitals. Each spin has levels of its own, which only roughly stand for the ion's multiplets.", "dipole_and_polarisability": "ωB97M-V without its VV10 term, in PySCF, with all electrons in x2c-TZVPPall and diffuse functions. The polarisability is the electronic part alone, from the dipole in small static fields."}, "checks_against_measurements": ["On 13 measured peak cross sections of main-group molecules (etchants, CO2 and halides of Si, Ga, Ge and Sn), BEB on Hartree–Fock's levels is off by a mean of 1.54 Å² (20.6%), and it misses the limits that were set beforehand (20% in values, 50% in their differences, and 85% of those with the right sign). Its mean signed error is -9.8%, and its largest is 3.71 Å². Its differences between related molecules are 38% off, and 10 of the 11 that are clearly not zero have the right sign. On those 13, BEB on G₀W₀'s levels is off by 22.7%, and misses the limits too. On 7 more (alcohols, oxides of nitrogen and C2H2), which are too few to judge, the two are off by 12.5% and 20.6%, or 16.1% and 19.5% with a rough value for SiMe4.", "The rates, and the cross sections away from the peak, aren't checked.", "On 240 measured photoelectron bands up to 20 eV, of 50 small closed-shell molecules with no metal (matched in order), G₀W₀ is off by a mean of 0.24 eV (1.6%) and at most 1.0 eV, which passes the limit of 3% that was set beforehand. On 58 measured first bands of closed shells, many with heavy atoms, G₀W₀ is off by a mean of 0.15 eV (1.3%) and at most 0.5 eV, which passes the limit of 3% that was set beforehand. Radicals' aren't checked.", "On 16 measured polarisabilities (of hydrides, halides, three metallocenes and OsO4), ωB97M-V is off by a mean of 0.31 Å³ (3.6%), which passes the limit of 6% that was set beforehand, as do its trends. It had no case like this one, so this counts as unchecked."], "doubts": ["Some of these results are doubtful; see the notes after them."], "vertical_ionisation_energy_eV": {"ωB97M-V": 9.03, "PBE0-D3(BJ)": 9.03, "r²SCAN-D4": 9.03, "B2GP-PLYP-D3(BJ)": 9.36, "CCSD(T)": 8.94}, "Hartree–Fock_orbitals_[binding_eV,kinetic_eV,electrons]": [[9.1, 22.5, 1, "moved to the ionisation energy"], [9.3, 22.5, 1], [12.8, 39.5, 1], [13.1, 52.5, 1], [13.9, 41.8, 1], [14.5, 57.9, 1], [15.8, 25.6, 3], [15.9, 28.0, 1], [16.6, 53.6, 1], [17.2, 37.4, 1], [18.4, 44.1, 1], [26.1, 32.2, 2], [32.7, 70.6, 1], [36.3, 78.0, 1], [305.8, 435.9, 2], [559.9, 794.6, 2]], "BEB_cross_section_Å²": {"10 eV": 0.172, "12 eV": 0.58, "15 eV": 1.25, "20 eV": 2.84, "30 eV": 5.17, "50 eV": 7.03, "70 eV": 7.4, "100 eV": 7.18, "200 eV": 5.67, "500 eV": 3.32, "1000 eV": 2.01}, "its_peak": {"eV": 72, "Å²": 7.4}, "BEB_rate_coefficient_for_Maxwellian_electrons_m³_per_s": {"kT = 2 eV": {"value": 2.7e-16, "with_the_methods'_highest_and_lowest_ionisation_energies": [2.4e-16, 2.8e-16]}, "kT = 3 eV": {"value": 1.9e-15, "with_the_methods'_highest_and_lowest_ionisation_energies": [1.7e-15, 1.9e-15]}, "kT = 5 eV": {"value": 1.1e-14, "with_the_methods'_highest_and_lowest_ionisation_energies": [1e-14, 1.1e-14]}, "kT = 10 eV": {"value": 5.3e-14, "with_the_methods'_highest_and_lowest_ionisation_energies": [5.2e-14, 5.4e-14]}}, "on_G₀W₀'s_levels": {"G₀W₀_levels_[binding_eV,kinetic_eV,electrons,make-up]": [[9.1, 34.0, 1, "27% Ge 4p, 25% O 2p"], [10.3, 44.3, 1, "69% O 2p, 22% Ge 4p"], [10.7, 50.3, 1, "81% O 2p"], [11.1, 52.5, 2, "80% O 2p"], [11.4, 45.4, 1, "53% O 2p, 27% C 2p"], [12.4, 47.2, 1, "58% O 2p, 23% C 2p"], [15.3, 26.0, 4, "59% C 2p, 36% H 1s"], [15.4, 29.2, 1, "38% Ge 4s, 25% C 2p"], [16.1, 27.2, 1, "42% Ge 4s, 25% C 2p"], [23.4, 33.5, 2, "52% C 2s, 36% H 1s"], [27.2, 71.2, 1, "77% O 2s"], [28.2, 73.5, 1, "78% O 2s"], [280.3, 435.5, 2, "99% C 1s", "DFT's"], [522.1, 793.9, 2, "100% O 1s", "DFT's"]], "BEB_cross_section_Å²": {"10 eV": 0.0728, "12 eV": 0.468, "15 eV": 1.39, "20 eV": 3.31, "30 eV": 5.92, "50 eV": 8.0, "70 eV": 8.41, "100 eV": 8.15, "200 eV": 6.44, "500 eV": 3.76, "1000 eV": 2.28}, "its_peak": {"eV": 72, "Å²": 8.41}, "BEB_rate_coefficient_for_Maxwellian_electrons_m³_per_s": {"kT = 2 eV": 2.5e-16, "kT = 3 eV": 1.9e-15, "kT = 5 eV": 1.2e-14, "kT = 10 eV": 6e-14}, "agreement": "Its first level, at 9.09 eV, is 1% above ωB97M-V's vertical ionisation energy. Its peak is 14% above that on Hartree–Fock's levels, and its rate at kT = 3 eV is 3% above theirs."}, "in_ωB97M-V": {"dipole_moment_D": 4.25, "mean_polarisability_Å³": 7.63}, "atoms_in_ωB97X-D3(BJ)_Å": "Ge 0.000 0.000 0.000; O -0.480 -1.510 0.450; C 0.527 0.195 -1.919; H -0.335 -0.115 -2.513; H 1.359 -0.492 -2.086; H 0.813 1.220 -2.147", "notes_on_the_results": {"doubts": ["In ωB97M-V, Ge(O)Me⁺ at the neutral's structure is a mixture of spins (⟨S²⟩ is 0.16, against 0.00 for a pure singlet), and no energy is corrected for that."]}, "run_times": ["ωB97X-D3(BJ) relaxations of a neutral species, with its vibrations, and its single points in four functionals and with spin–orbit coupling, and its ions at that structure, its Hartree–Fock orbitals and its dipole in small fields, in PySCF (6 atoms): 319 s on 4 vCPUs (AMD EPYC).", "ωB97X-D3(BJ) single points of a neutral and its cation, with the neutral's Hartree–Fock orbitals and G0W0 levels, in PySCF (6 atoms): 75 s on 4 vCPUs (Intel Xeon)."]}